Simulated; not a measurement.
{"formula": "NaDyPd6O8", "space_group": "Pm-3", "property": "band gap", "method": {"name": "HSE06, without phonons or spin–orbit coupling", "program": "our DFT code", "known_error": "We have no test on such crystals, and in our tests on nine compounds of Pd, Pt or Ir without moments, none an oxide, fluoride or chloride, HSE06 missed the measured gap by 0.3 eV on average, either way."}, "notes": ["Real 4f levels can lie within the gap, and absorb light below it.", "The remaining notes are on the crystal's structure and ground state.", "Dy is calculated as trivalent, with its 4f electrons held in the core, so their moment and levels are left out. Its PAW file is pslibrary's, regenerated with an added f projector that was set by agreement with VASP."], "caution": "The crystal's structure or ground state is in some doubt; see the notes after the results.", "structure": {"cell": {"a": 5.752}, "sites": [["Na", "1a", 0, 0, 0], ["Dy", "1b", 0.5, 0.5, 0.5], ["Pd", "6f", 0.2492, 0, 0.5], ["O", "8i", 0.2589, 0.2589, 0.2589]], "relaxed_in": "r²SCAN", "starting_structure": "a calculated one from the Open Quantum Materials Database"}, "values": {"band_gap_eV": 0.47, "gap_type": "direct", "valence_top_at": "Γ", "conduction_bottom_at": "Γ", "least_direct_gap_eV": 0.47}, "ground_state": {"method": "r²SCAN", "program": "our DFT code", "energy_above_hull_meV_per_atom": 0, "band_gap_eV": 0.0, "magnetic_order_without_4f_moments": "none"}, "notes_on_the_results": {"notes": ["The remaining notes are on the crystal's structure and ground state.", "The ground state's bands, in r²SCAN, touch or overlap only slightly, and that functional can close a real gap."]}, "run_times": {"this_property": ["Our DFT code, HSE06 single point with band energies, 2 runs (16 atoms, 5×5×5 k-mesh): 1.7 min (bands at 3 k-points) and 2.9 min (bands at 6 k-points) on 16 vCPUs (AMD EPYC).", "Our DFT code, HSE06 single point (16 atoms, 5×5×5 k-mesh): 40 s on 16 vCPUs (AMD EPYC).", "Together these used 85 vCPU-minutes."]}}